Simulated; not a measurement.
{"formula": "FePS3", "space_group": "P1", "property": "relaxed structure and ground state", "method": {"name": "PBE+U (U = 3.5 eV on Fe)", "program": "dft", "in_general": "The crystal is relaxed with density functional theory in a plane-wave PAW code, using PBE+U, with spin. That is PBE, a GGA functional, with Dudarev's U of 2.4 eV on V, 2.8 eV on Cr, 3.9 eV on Mn, 3.5 eV on Fe, 3.32 eV on Co, 6.2 eV on Ni, 4.38 eV on Mo and 6.2 eV on W. DFT starts from a learned potential's guess (PET-MAD or PET-OMat) where that lies near the starting structure, and from the starting structure too where the guess goes far. A few collinear magnetic orders are tried wherever a moment survives, and the relaxation keeps the starting symmetry unless such an order, or an order of the orbitals, lowers it. All this is at 0 K, for perfectly ordered crystals, without zero-point energy, spin–orbit coupling or long-range dispersion forces. Each U acts on the metal's d orbitals, made orthogonal to its neighbours' orbitals. The values are those that Wang et al. use (2021, Sci. Rep. 11, 15496), but we refitted V's, Cr's and Fe's to measured enthalpies, since theirs act on other orbitals and are too strong on these. With a U the d electrons can settle in several states. So where a magnetic ion's electrons have a choice of orbitals, or a magnet has little or no gap, the DFT code searches for the lowest state within the cell. Where its orbitals have less symmetry than the crystal, the atoms are free to follow.", "caveats": ["The U was chosen for oxides and halides. In our tests with r²SCAN and its own U on 17 magnetic insulators of Cr to Ni with S, Se or Te, the gaps missed the measured ones by 0.6 eV on average with that U, and by 0.7 without. Those of Cr and Mn stayed too narrow, and those of FePS₃, La₂Co₂O₃Se₂ and NiS₂ became about 1 eV too wide. It also gave gaps of about 1.5 eV to NiS, which is probably a metal (Panda et al., arXiv:1311.7443), and to FeS as it relaxed from NiS's structure, though its real form has 0.04 (quoted by Ricci and Bousquet, arXiv:1511.01327)."]}, "notes": ["The U was chosen for oxides and halides. In our tests with r²SCAN and its own U on 17 magnetic insulators of Cr to Ni with S, Se or Te, the gaps missed the measured ones by 0.6 eV on average with that U, and by 0.7 without. Those of Cr and Mn stayed too narrow, and those of FePS₃, La₂Co₂O₃Se₂ and NiS₂ became about 1 eV too wide. It also gave gaps of about 1.5 eV to NiS, which is probably a metal (Panda et al., arXiv:1311.7443), and to FeS as it relaxed from NiS's structure, though its real form has 0.04 (quoted by Ricci and Bousquet, arXiv:1511.01327)."], "values": {"volume_Å3_per_atom": 23.47, "density_g_per_cm3": 2.59, "band_gap_eV": 2.1, "least_direct_gap_eV": 2.1, "magnetic_order": "antiferromagnetic", "net_spin_moment_μB_per_formula_unit": 0.0, "largest_atomic_spin_moment_μB": 3.51}, "structure": {"cell": {"a": 6.015, "b": 6.018, "c": 7.758, "alpha": 74.76, "beta": 82.62, "gamma": 60.02}, "sites": [["Fe", "1a", 0, 0, 0], ["Fe", "1a", 0.3349, 0.3297, 0], ["P", "1a", 0.6579, 0.6145, 0.1471], ["P", "1a", 0.6593, 0.7154, 0.8527], ["S", "1a", 0.3271, 0.5921, 0.2129], ["S", "1a", 0.3287, 0.0676, 0.7843], ["S", "1a", 0.6568, 0.9206, 0.2167], ["S", "1a", 0.6577, 0.4097, 0.7843], ["S", "1a", 0.9866, 0.2609, 0.2168], ["S", "1a", 0.9887, 0.7386, 0.7843]], "relaxed_in": "PBE+U (U = 3.5 eV on Fe)", "starting_structure": "a measured one from the Crystallography Open Database", "before_relaxation": {"space_group": "C2/m", "cell": {"a": 5.934, "b": 10.28, "c": 6.772, "beta": 107.2}, "sites": [["Fe", "4g", 0, 0.1672, 0], ["P", "4i", 0.4429, 0, 0.8292], ["S", "4i", 0.2508, 0, 0.2474], ["S", "8j", 0.2481, 0.3341, 0.2479]]}}, "measured": ["The calculation began from the structure of COD 1527654 (Klingen et al., Zeitschrift für anorganische und allgemeine Chemie 401, 97, 1973)."], "notes_on_the_results": {"notes": ["Relaxed FePS₃: space group P1, which is within 0.1 Å of space group C2, 10 atoms in the primitive cell, 23.47 Å³ per atom, 2.59 g/cm³", "The crystal began in space group C2/m with 10 atoms in the primitive cell, and lost some of that symmetry.", "Neighbours: Fe1 and Fe2 have 6 S at 2.54 to 2.64 Å [FeS₆ octahedron, angles 84 to 98°]. P1 and P2 have 3 S at 2.05 Å and 1 P at 2.20 Å. S1, S2, S3, S4, S5 and S6 have 1 P at 2.05 Å and 2 Fe at 2.54 to 2.64 Å. The shortest Fe–Fe distance is 3.46 Å.", "The strongest bonds, judged by their lengths, form layers, and the shortest contact between those is S–S at 4.66 Å.", "DFT ends in this structure from the starting structure.", "Formation energy: not given, since in PBE+U it is measured from an energy of Fe fitted to oxides and halides, which may not hold here. In our tests in r²SCAN+U such fitted energies put FeS₂, MoS₂, VN, WC and NiAl 0.3 to 0.6 eV per atom above their measured enthalpies.", "Energy above competing phases: not given, for the same reason.", "Magnetism: antiferromagnetic, with no net moment. Spins are parallel out to 3.46 Å, and opposed in all of the Fe1–Fe2 pairs at 3.49 Å. The spins form (010) layers 1.7 to 3.4 Å apart, two up and two down. The moments within atomic spheres, whose radii are about 0.4 of each atom's shortest bond and so grow with it, are Fe1 ±3.50, Fe2 ±3.51, S4 ±0.04, S3 ±0.04, S2 ±0.04, S5 ±0.04 μB.", "This is the lowest state found from 16 collinear starts. On the structure relaxed from parallel spins, rougher runs with fewer k-points give the states these energies in meV per Fe, by the share of Fe–Fe pairs that are opposed: none at 3.45 Å, all at 3.53 Å and all at 7.74 Å, −22; none at 3.45 Å, all at 3.53 Å and none at 7.74 Å, −21; this order (half at 3.45 Å, none at 3.53 Å and half at 7.74 Å), −21; all at 3.45 Å, all at 3.53 Å and none at 7.74 Å, −16.9; parallel, 0. With each relaxed and with the full k-points, this state lies 22 meV per Fe below parallel spins. The list leaves out further states, from −16.9 up.", "Occupations of the d shells' natural orbitals, out of 1 for each spin, with U = 3.5 eV on Fe: Fe1, majority 1.00 × 2, 0.99 × 3 and minority 0.97, 0.19, 0.15, 0.04, 0.03; Fe2, majority 1.00 × 2, 0.99 × 3 and minority 0.97, 0.19, 0.15, 0.04, 0.03.", "These electrons may settle in several states, and this is the lowest that a search found in this cell. Their orbitals have less symmetry than the starting structure, and the atoms were free to follow. A run that starts from free atoms' orbitals, with high parallel spins, ends instead in another insulating state. Before any relaxation, that lies 2 meV per atom above the lowest state that a search of the orbitals finds.", "Band gap (PBE+U): 2.10 eV, direct. That is in the zone of the magnetic cell, which is twice as large as the crystal's primitive cell and folds its bands."], "on_the_method": {"caveats": ["Formation energy: not given, since in PBE+U it is measured from an energy of Fe fitted to oxides and halides, which may not hold here. In our tests in r²SCAN+U such fitted energies put FeS₂, MoS₂, VN, WC and NiAl 0.3 to 0.6 eV per atom above their measured enthalpies."]}}, "run_times": {"this_calculation": ["PBE+U single point, 48 runs: from 10 s (10 atoms, 30 k-points, light settings) to 3.4 min (10 atoms, 45 k-points, spin-polarised) on 4 vCPUs, summing to 44 min.", "PBE+U single point, 4 runs (spin-polarised): from 8 s (10 atoms, 48 k-points) to 52 s (20 atoms, 96 k-points, light settings) on 16 vCPUs, summing to 1.9 min.", "PBE+U search for the lowest filling of the orbitals, 9 runs (spin-polarised, light settings): from 25 s (20 atoms, 9 k-points) to 2.1 min (10 atoms, 18 k-points) on 4 vCPUs, summing to 8.6 min.", "PBE+U relaxation, 7 runs (10 atoms, spin-polarised): from 27 s (30 k-points, 2 steps) to 8.2 min (48 k-points, 19 steps) on 4 vCPUs (Intel Xeon), summing to 19 min.", "PBE+U relaxation, 11 runs (spin-polarised): from 34 s (10 atoms, 160 k-points, 2 steps) to 11 min (20 atoms, 96 k-points, 6 steps) on 16 vCPUs, summing to 53 min.", "PBE+U relaxation, stopped by an error (10 atoms, 80 k-points, spin-polarised, 30 steps): 4.1 min on 16 vCPUs (AMD EPYC).", "PBE+U single point with band energies, 3 runs (20 atoms, 96 k-points, spin-polarised): from 2.7 min (bands at 15 k-points) to 3.9 min (bands at 88 k-points) on 16 vCPUs (Intel Xeon), summing to 9.8 min.", "Together these used 23 vCPU-hours."]}}